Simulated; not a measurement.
{"material": "amorphous Zr₀.₉Hf₀.₁O₂ on SiGe", "family": "amorphous insulators on silicon, germanium and other cubic channels", "design": {"channel": "SiGe", "host": "Zr", "guest": "Hf", "share": 0.1, "nitrogen": 0}, "what": "band alignment of amorphous Zr₀.₉Hf₀.₁O₂ and SiGe(001), as the mean of 10 stacks", "method": "A stack is periodic, with two abrupt interfaces on SiGe(001), and has no native oxide, interlayer, hydrogen or fixed charge. The insulator has just enough extra anions to take the electrons of the faces' cut bonds. The channel is an unstrained, ordered cell of eight atoms, and not a random alloy. The insulator was melted and quenched between the faces by the learned potential PET-MAD, with every mass set to 25 u, under restraints that keep the channel whole, its back bonds free of anions, the anions apart and the film unpolarised. Then r²SCAN relaxed it for up to about eight steps at one k-point, with the channel's inner planes held, and lined up the two sides by the potentials at their atoms. The insulator's edges are medians over 6 cells of the glass alone, which PET-MAD quenched and r²SCAN relaxed. They are from PBE0 with 1/ε∞ of exact exchange, in one snapshot of PET-MAD's zero-point and 300 K vibrations. The channel's edges are HSE06's at r²SCAN's lattice, with the valence edge raised as spin–orbit coupling raises r²SCAN's. The code is our DFT code, but for the channel's lattice and spin–orbit shift and the glass's ε∞, which are VASP's. The optical permittivity is from r²SCAN in VASP.", "check_against_measurements": {"summary": "This method failed its check, against internal photoemission from one group on 12 channels and photoemission from seven groups on silicon. Between channels, a change in the insulator's conduction edge over the channel's valence edge was 0.68 eV off (root mean square), where 0.5 was allowed and predicting no change gives 0.70. A change of insulator was 0.69 eV off for electrons, against 0.64, and 0.87 for holes, against 0.92. Without silica, both were about twice as far off as predicting no change. Against internal photoemission, the conduction edges of insulators other than silica lay 0.5 eV too low on silicon, on average, and 0.5 eV too high on germanium. Barriers for holes were 0.7 eV too high on average, and Al₂O₃'s and HfO₂'s on silicon 0.9 to 2.3 eV too high. Nine of the alloy channels weren't compared, SiGe among them. The channel's gap, which the barrier for electrons subtracts, is unchecked, as are the density, the permittivity and the bonds.", "properties": {}}, "caveats": ["The potential feels no long-range field, and it sets where the ions near the interface end up, and so the interface's dipole. Melting eight pairs again in r²SCAN moved their mean barriers by up to 0.7 eV, and the standard errors leave that out.", "A stack has a gap if r²SCAN gives it over 0.3 eV at its one k-point. The others are averaged in, and the mean is unsound if they are the majority.", "By our own rule, a cell is partly crystallised if its cations' strongest Bragg peak is over half a perfect crystal's. Glassy ones have 0.15 to 0.4 of it, and some lie between.", "The hybrid's gaps of these glasses can miss those of real films by about 2 eV either way. Silica's is 9.9 eV against a measured 8.9 (Afanas'ev and Stesmans, 2000)."], "percent_of_stacks_with_a_gap": 100.0, "channel_gap_ev": 0.881, "values": {"electron_barrier_ev": 1.624, "hole_barrier_ev": 3.071, "insulator_gap_ev": 5.576, "density_g_cm3": 5.627, "optical_permittivity": 4.476}, "standard_errors_of_sampling": {"electron_barrier_ev": 0.122, "hole_barrier_ev": 0.067, "insulator_gap_ev": 0.116, "density_g_cm3": 0.058, "optical_permittivity": 0.028}, "standard_deviation_between_stacks_ev": 0.186, "with_the_glass_edges_from": {"r2scan": {"electron_barrier_ev": 1.133, "hole_barrier_ev": 2.281}, "hse06": {"electron_barrier_ev": 1.498, "hole_barrier_ev": 2.998}, "dielectric_dependent_pbe0_at_rest": {"electron_barrier_ev": 1.788, "hole_barrier_ev": 3.229}}, "partly_crystallised_but_counted_with_the_rest": {"stacks": "0 of 10", "cells_of_the_glass": "1 of 6"}, "definitions": "The barrier for holes is the channel's valence edge less the insulator's, and that for electrons is the insulator's conduction edge less the channel's. By our own rule, the glass's valence edge passes over one filled level for every 20 anions, which in oxides usually puts it 0.2 to 0.7 eV under the highest, and with nitrogen can put it further. Its conduction edge passes over up to as many empty levels that are spread over fewer than ten atoms.", "run_times": ["r²SCAN and HSE06 on the channel's crystal in our DFT code (8 atoms): 40 s on 16 vCPUs (AMD EPYC).", "melt, quench and vibrations of the glass with PET-MAD, 6 runs (99 atoms): 2,124 to 2,845 s each on 4 vCPUs (AMD EPYC).", "r²SCAN relaxation of the glass in our DFT code, 6 runs (99 atoms): 138 to 307 s each on 16 vCPUs (AMD EPYC).", "levels of the glass in our DFT code, once with HSE06 and twice with dielectric-dependent PBE0, 6 runs (99 atoms): 221 to 571 s each on 16 vCPUs (AMD EPYC, Intel Xeon).", "melt and quench of the insulator on the channel with PET-MAD, 10 runs (221 atoms): 584 to 1,356 s each on 16 vCPUs (AMD EPYC, Intel Xeon).", "r²SCAN relaxation of the stack in our DFT code, 10 runs (221 atoms): 217 to 751 s each on 16 vCPUs (AMD EPYC, Intel Xeon)."]}